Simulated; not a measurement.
{"formula": "C6H4Ag2N2O5", "space_group": "P2_1/c", "property": "point defect", "of": {"defect": "C vacancy", "site": ["C", "4e", 0.3712, 0.1639, 0.285]}, "method": {"name": "DD-RSH-CAM supercell at one k-point, with the atoms held where r²SCAN+rVV10 left them after a search in PBEsol, and corrected for its size", "program": "VASP 6.6.1, with our DFT code for the band gap and the permittivities, and pydefect 0.10.1 for the correction"}, "notes": ["In our tests on nine oxides of Zn, Cd or main-group metals, DD-RSH-CAM's gap was always wider than the measured one, by 0.7 eV on average. So this gap may be too wide, and levels may lie nearer one edge or both than is given.", "The remaining notes are on the crystal's structure and ground state.", "r²SCAN+rVV10 puts Cu's and Ag's filled d levels too high, so such a compound's gap is typically 0.6 to 1.1 eV too narrow, and can close."], "caution": "Some of these results are doubtful; see the notes after them.", "values": {"host_band_gap_eV": 4.85, "stable_charges": [0], "transition_levels": []}, "structure": {"cell": {"a": 7.328, "b": 15.986, "c": 7.134, "beta": 113.2}, "sites": [["Ag", "4e", 0.0212, 0.1107, 0.4673], ["Ag", "4e", 0.2587, 0.604, 0.8402], ["C", "4e", 0.0412, 0.1891, 0.9873], ["C", "4e", 0.2276, 0.2194, 0.1588], ["C", "4e", 0.352, 0.0697, 0.2712], ["C", "4e", 0.3712, 0.1639, 0.285], ["C", "4e", 0.4225, 0.1697, 0.8276], ["C", "4e", 0.4347, 0.7247, 0.5473], ["O", "4e", 0.0121, 0.1112, 0.9759], ["O", "4e", 0.0681, 0.7423, 0.6337], ["O", "4e", 0.1827, 0.5153, 0.2465], ["O", "4e", 0.2732, 0.0374, 0.3819], ["O", "4e", 0.424, 0.0315, 0.1638], ["N", "4e", 0.255, 0.1981, 0.6834], ["N", "4e", 0.4616, 0.6927, 0.068], ["H", "4e", 0.1632, 0.5072, 0.372], ["H", "4e", 0.3259, 0.5241, 0.2868], ["H", "4e", 0.2993, 0.7031, 0.4263], ["H", "4e", 0.442, 0.1026, 0.8461]], "relaxed_in": "r²SCAN+rVV10", "starting_structure": "a measured one from the Crystallography Open Database"}, "ground_state": {"method": "r²SCAN+rVV10", "program": "our DFT code", "energy_above_hull_meV_per_atom": 235, "magnetic_order": "none"}, "notes_on_the_results": {"notes": ["Charges from +2 to −2 were calculated, in a supercell of 228 atoms whose images lie 12.1 Å apart. There, at one mean-value k-point, away from Γ, VASP relaxed 15 defect structures with PBEsol, and then, with r²SCAN+rVV10, the best at each charge that the defect held. A relaxation stops, often at its first step in the second functional, once it is predicted to gain under 4 meV more in the first or 8 meV in the second, and that gain is counted. One that runs out of steps may have up to 50 meV left. The size correction (after Kumagai and Oba) uses a static permittivity taken as 5.9 to 6.5 by axis. In our DFT code's perturbation theory with r²SCAN a polar vibration is too near zero in frequency to fix the permittivity, and that vibration is taken as real and very soft. Of three sites it is on the one that is lowest at a charge of 0, by 2.31 and 2.70 eV in PBEsol. Its other charges were started only there, and on another site its levels may differ. Of the six sites that C has, only three were calculated.", "VASP then ran DD-RSH-CAM on one of the defect's structures and on the perfect cell, with the atoms held. Those are the states that were stable in r²SCAN or might become so, and the hybrid hasn't tested any other charge. The valence-band top is the perfect cell's highest level, moved by r²SCAN's step from its k-point to the true top, and the gap of 4.8 eV is DD-RSH-CAM's by our DFT code. DD-RSH-CAM's share of exact exchange falls from 100% at short range to 28% at long range, which is the inverse of the crystal's electronic permittivity, and is half way between at 0.4 Å.", "The defect is neutral at every Fermi level, with no level found in the gap. No positive state was found to be stable in the gap. No negative state was found to be stable in the gap.", "Counting from the valence-band top, the study from r²SCAN+rVV10's energies, in HSE06's gap of 2.9 eV, has no level in the gap.", "At a charge of 0, one N atom nearby moves 1.4 Å, into the empty site, and then has 3 C at 1.36 to 1.50 Å.", "At a charge of 0, DD-RSH-CAM leaves a force of 0.9 eV/Å, net of any in the perfect cell, on an atom, so that state might gain up to some tenths of an eV by relaxing.", "At a charge of 0 it has in effect become N on C's site beside a vacancy of N. No barrier to that change was calculated, so a plain vacancy may persist, with other levels. Only the nearest neighbours are listed, so longer bonds may be left out.", "The remaining notes are on the crystal's structure and ground state.", "Its volume ends 7% smaller than in the measured structure from which it began."], "on_the_method": {"known_error": "This sort of defect wasn't checked systematically, but donors' levels deeper than 0.1 eV were 0.4 eV from measured ones on average, and anion vacancies' 0.2 eV."}}, "run_times": {"this_property": ["Our DFT code, r²SCAN DFPT permittivity and Born charges with their ground state (76 atoms, 20 k-points, further k-points of its own for the field's response): 3.4 min on 16 vCPUs (Intel Xeon).", "Our DFT code, RPA@r²SCAN dielectric matrix at one q-point with its ground state (76 atoms, 2 k-points, 3,205 empty bands, 100 eV screening cutoff): 7.5 min on 16 vCPUs (AMD EPYC).", "Our DFT code, DD-RSH-CAM single point (76 atoms, 12 k-points): 4.9 min on 32 vCPUs (AMD EPYC).", "Our DFT code, DD-RSH-CAM's screened stand-in single point with band energies (76 atoms, 12 k-points, bands at 3 k-points): 8.2 min on 32 vCPUs (Intel Xeon).", "Our DFT code, r²SCAN single point, 2 runs (76 atoms): 12 s (16 k-points) and 37 s (60 k-points) on 16 vCPUs (AMD EPYC).", "Our DFT code, r²SCAN single point with band energies, 3 runs (76 atoms): from 24 s (24 k-points, bands at 4 k-points) to 32 s (16 k-points, bands at 49 k-points) on 16 vCPUs (AMD EPYC), summing to 81 s.", "Our DFT code, HSE06 single point with band energies (76 atoms, 12 k-points, bands at 2 k-points): 6.3 min on 32 vCPUs (AMD EPYC).", "Our DFT code, r²SCAN DFPT Γ-point phonons, permittivity and Born charges with their ground state (76 atoms, 20 k-points, further k-points of its own for the field's response): 24 min on 16 vCPUs (AMD EPYC).", "Our DFT code, r²SCAN DFPT Γ-point phonons with their ground state (76 atoms, 84 k-points): 37 min on 16 vCPUs (Intel Xeon).", "pydefect, finite-size charge corrections, 10 runs: 3 to 5 s each on 4 vCPUs, summing to 39 s.", "Its runs, timed or not, include those on the perfect crystal, and the semilocal search for the defect's structures."]}}